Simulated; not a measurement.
{"formula": "Ce2TaNbN6", "space_group": "P2_1/c", "property": "Bader charges", "method": {"name": "r²SCAN, with Bader's analysis of the density", "program": "our DFT code", "known_error": "In our tests on over 100 crystals, our DFT code's and VASP's mean charges of an element differed by 0.01 e in the median, and by about 0.3 e at most, in perchlorates, where our DFT code's match a calculation with all the electrons."}, "notes": ["A Bader charge is not an oxidation state: in a salt it's usually smaller, and in an alloy it also counts how the atoms share the space.", "Our own script averages the atoms' charges, and gives any maximum of the density on a bond between two like atoms of a non-metal or metalloid to those atoms.", "The values leave out spin–orbit coupling."], "caution": "The crystal's structure or ground state is in some doubt; see the notes after the results.", "values": {"mean_charges_e": {"Ce": 2.1, "Ta": 2.63, "Nb": 2.49, "N": -1.56}, "mean_basin_volumes_Å3": {"Ce": 16.0, "Ta": 9.5, "Nb": 9.5, "N": 12.6}}, "structure": {"cell": {"a": 5.591, "b": 5.699, "c": 9.717, "beta": 125.11}, "sites": [["Ce", "4e", 0.2567, 0.0455, 0.7501], ["Ta", "2a", 0, 0, 0], ["Nb", "2d", 0.5, 0, 0.5], ["N", "4e", 0.1481, 0.0315, 0.2496], ["N", "4e", 0.2494, 0.6966, 0.0527], ["N", "4e", 0.3551, 0.1956, 0.0528]], "relaxed_in": "r²SCAN", "starting_structure": "a calculated one from the Alexandria database"}, "ground_state": {"method": "r²SCAN", "program": "our DFT code", "energy_above_hull_meV_per_atom": 38, "magnetic_order": "none"}, "notes_on_the_results": {"notes": ["The remaining notes are on the crystal's structure and ground state.", "In r²SCAN, a gap as narrow as this crystal's is often half the real one, or less."]}, "run_times": {"this_property": ["Our DFT code, r²SCAN single point with Bader charges (20 atoms, 150 k-points): 34 s on 16 vCPUs (Intel Xeon)."]}}